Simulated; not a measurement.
{"formula": "SrCo(PO4)2", "space_group": "C2/m", "property": "magnetocrystalline anisotropy and orbital moments", "method": {"name": "r²SCAN with spin–orbit coupling, by second variation with a local stand-in for r²SCAN's exchange–correlation kernel in the spins' response", "program": "dft", "known_error": "Our tests hardly cover such a crystal, and so don't give its error."}, "notes": ["In the calculated order, spins are opposed in all of the Co–Co pairs at 4.61 Å and in none at 5.09 Å. The real crystal's pattern can be another.", "Orbital moments are means over a site's atoms, within atomic spheres, in second variation, and positive where parallel to the atom's spin.", "The finest k-mesh has 576 points, with 159 empty bands and a smearing of 0.05 eV.", "The anisotropy is for 0 K, and includes the dipolar energy. We haven't tested the orbital moments against measurements.", "An element's sites are numbered as they come in the structure.", "The remaining notes are on the crystal's structure and ground state.", "In our tests on oxides, the gap in r²SCAN with a U missed measured ones by 0.5 eV on average, and was about as often too wide as too narrow.", "r²SCAN+U can choose the wrong magnetic order, or give one to a crystal that really has none."], "caution": "Some of these results are doubtful; see the notes after them.", "values": {"anisotropy_constant_MJ_per_m3": 0.15, "anisotropy_energy_meV_per_magnetic_atom": 0.13, "easy_axis": "[1 0 −3]", "hard_axis": "[1 0 0.44]", "direction_is_clear_of_the_known_error": null, "orbital_moments_μB": {"spins along [1 0 −3]": {"Co": 0.037, "O1": 0.003}, "spins along b": {"Co": 0.007, "O1": 0.0}}}, "structure": {"cell": {"a": 7.699, "b": 5.089, "c": 7.319, "beta": 94.97}, "sites": [["Sr", "2a", 0, 0, 0], ["Co", "2c", 0, 0, 0.5], ["P", "4i", 0.3721, 0, 0.7037], ["O", "4i", 0.2349, 0, 0.5371], ["O", "4i", 0.3105, 0, 0.894], ["O", "8j", 0.0133, 0.2505, 0.3114]], "relaxed_in": "r²SCAN+U (U = 2.3 eV on Co)", "starting_structure": "a calculated one from the Alexandria database"}, "ground_state": {"method": "r²SCAN+U", "program": "dft", "energy_above_hull_meV_per_atom": 88, "magnetic_order": "antiferromagnetic"}, "notes_on_the_results": {"notes": ["These values may be far off, even in sign, since it is an insulator whose Co has 3 of one spin's d orbitals, and 2 of the other's, over 80% full.", "Spin–orbit coupling is added to the collinear state by second variation. In r²SCAN the spin moments within atomic spheres are Co ±0.65, O1 ±0.08 μB. This calculation leaves out the U, so its moments and gap differ from the ground state's. Without spin–orbit coupling, and on a rough k-mesh, the gap is about 0.5 eV.", "The easiest direction comes out as [1 0 −3]. Spins along b cost 0.133 meV per magnetic atom more, and along [1 0 0.44], the hardest, 0.531. The barrier between the first two is K = 0.149 MJ/m³. In our tests on insulators semilocal functionals have missed by as much as this K, so which direction is easiest is in some doubt.", "In meV per magnetic atom, the energy along b less that along [1 0 −3] is made of +0.133 from spin–orbit coupling in second variation and +0.001 from the dipolar fields of every atom's moment, an anion's too (without a sample's shape). Half the change in each element's spin–orbit energy is Sr +0.000, Co +0.165, P +0.000, O −0.017. That splits what two elements cause together equally between them, and would add up to the first part if second order were exact.", "The DFT code's own check of how the spins respond is poor here, so second variation may be far off a self-consistent result."]}, "run_times": {"this_property": ["r²SCAN single point with force-theorem magnetic anisotropy, 2 runs (24 atoms, 72 k-points, spin-polarised): 75 s and 3.2 min (576-point k-mesh for the non-self-consistent bands) on 16 vCPUs (AMD EPYC).", "pymatgen, Ewald sums of magnetic dipoles: 2 s on 4 vCPUs (Intel Xeon).", "Together these used 71 vCPU-minutes."]}}